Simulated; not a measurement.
{"formula": "Ca2ScIr7P3", "space_group": "Cm", "property": "electric field gradients and quadrupole couplings", "method": {"name": "r²SCAN", "program": "dft", "known_error": "These runs use's own PAW data, which differ from the ground state's."}, "notes": ["The gradients are for atoms at rest. Vzz is the tensor's principal value of largest size. A coupling is the size of eQVzz/h, for the isotope's tabulated quadrupole moment Q (Stone, IAEA, INDC(NDS)-0833, 2021). A site's number counts its element's sites in the structure's order.", "Spin–orbit coupling is left out, which can move the gradients at and beside Ir. In our tests it moved some heavy elements' by next to nothing, and Bi's in Bi₂Se₃ by over half."], "caution": "Some of these results are doubtful; see the notes after them.", "structure": {"cell": {"a": 26.217, "b": 3.948, "c": 4.065, "beta": 96.51}, "sites": [["Ca", "2a", 0, 0, 0], ["Ca", "2a", 0.3236, 0, 0.2333], ["Sc", "2a", 0.1602, 0, 0.1181], ["Ir", "2a", 0.0848, 0, 0.5626], ["Ir", "2a", 0.2355, 0, 0.6727], ["Ir", "2a", 0.4438, 0, 0.5069], ["Ir", "2a", 0.5852, 0, 0.0632], ["Ir", "2a", 0.6599, 0, 0.618], ["Ir", "2a", 0.7349, 0, 0.1721], ["Ir", "2a", 0.8753, 0, 0.7728], ["P", "2a", 0.5348, 0, 0.5236], ["P", "2a", 0.7846, 0, 0.7076], ["P", "2a", 0.9111, 0, 0.2979]], "relaxed_in": "r²SCAN", "starting_structure": "a guess, made by putting other elements into another crystal's structure, and relaxing or resizing it with learned potentials"}, "values": {"sites": {"Ca1": {"Vzz_1e21_V_per_m2": -2.58, "asymmetry": 0.02, "isotope": "43Ca", "quadrupole_coupling_size_MHz": 2.54, "highest_NQR_line_MHz": 0.545}, "Ca2": {"Vzz_1e21_V_per_m2": -1.52, "asymmetry": 0.16, "isotope": "43Ca", "quadrupole_coupling_size_MHz": 1.5, "highest_NQR_line_MHz": 0.32}, "Sc": {"Vzz_1e21_V_per_m2": -0.5, "asymmetry": 0.95, "isotope": "45Sc", "quadrupole_coupling_size_MHz": 2.64, "highest_NQR_line_MHz": 0.512}, "Ir1": {"Vzz_1e21_V_per_m2": -3.44, "asymmetry": 0.99, "isotope": "191Ir", "quadrupole_coupling_size_MHz": 67.9, "highest_NQR_line_MHz": 39.1}, "Ir2": {"Vzz_1e21_V_per_m2": 6.89, "asymmetry": 0.18, "Vzz_axis": "at 57° to its shortest bond (to P)", "isotope": "191Ir", "quadrupole_coupling_size_MHz": 136, "highest_NQR_line_MHz": 68.4}, "Ir3": {"Vzz_1e21_V_per_m2": 17.6, "asymmetry": 0.78, "Vzz_axis": "at 64° to its shortest bond (to P)", "isotope": "191Ir", "quadrupole_coupling_size_MHz": 346, "highest_NQR_line_MHz": 190}, "Ir4": {"Vzz_1e21_V_per_m2": 4.52, "asymmetry": 0.14, "Vzz_axis": "at 69° to its shortest bond (to P)", "isotope": "191Ir", "quadrupole_coupling_size_MHz": 89.1, "highest_NQR_line_MHz": 44.7}, "Ir5": {"Vzz_1e21_V_per_m2": -5.52, "asymmetry": 0.66, "Vzz_axis": "along a", "isotope": "191Ir", "quadrupole_coupling_size_MHz": 109, "highest_NQR_line_MHz": 58.3}, "Ir6": {"Vzz_1e21_V_per_m2": 4.68, "asymmetry": 0.14, "Vzz_axis": "at 55° to its shortest bond (to P)", "isotope": "191Ir", "quadrupole_coupling_size_MHz": 92.4, "highest_NQR_line_MHz": 46.4}, "Ir7": {"Vzz_1e21_V_per_m2": 28.6, "asymmetry": 0.51, "Vzz_axis": "along b", "isotope": "191Ir", "quadrupole_coupling_size_MHz": 565, "highest_NQR_line_MHz": 294}, "P1": {"Vzz_1e21_V_per_m2": 0.98, "asymmetry": 0.59}, "P2": {"Vzz_1e21_V_per_m2": -0.34, "asymmetry": 0.55}, "P3": {"Vzz_1e21_V_per_m2": -3.34, "asymmetry": 0.49}}}, "ground_state": {"method": "r²SCAN", "program": "dft", "energy_above_hull_meV_per_atom": 7, "magnetic_order": "none"}, "notes_on_the_results": {"notes": ["At Ir6, a coarser mesh of k-points changes the gradient by 6%.", "By Löwdin's projections in the DFT code, Ir2's d orbitals hold 8.03 electrons, and dxy + dx²−y² − (dxz + dyz)/2 − dz² is −0.13, with z along the axis of Vzz; Ir3's d orbitals hold 8.17 electrons, and dxy + dx²−y² − (dxz + dyz)/2 − dz² is −0.27, with z along the axis of Vzz; Ir7's d orbitals hold 8.16 electrons, and dxy + dx²−y² − (dxz + dyz)/2 − dz² is −0.28, with z along the axis of Vzz. These counts move charge from anions to cations, so they compare only between sites with like neighbours, and to about 0.03 electron. A positive imbalance makes Vzz more positive, but uneven p orbitals, which aren't counted, often outweigh it.", "The gradient at Ir1, Ir2, Ir3, Ir4, Ir5, Ir6 and Ir7 is less sure than the known error says.", "At Ca1, Ca2, Sc, P1, P2 and P3, a coarser mesh of k-points may change the gradient by up to a quarter, or by 0.04 × 10²¹ V/m² where it is small.", "Where the asymmetry is near 1, Vzz's sign and axis say little."]}, "run_times": {"this_property": ["r²SCAN single point with electric field gradients (13 atoms, 960 k-points): 82 s on 16 vCPUs (Intel Xeon).", "r²SCAN single point with electric field gradients on a coarser k-mesh as a check (13 atoms, 450 k-points): 2.4 min on 4 vCPUs (Intel Xeon).", "r²SCAN single point (13 atoms, 450 k-points): 40 s on 16 vCPUs (AMD EPYC).", "Together these used 42 vCPU-minutes."]}}